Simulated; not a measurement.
{"formula": "Cs4U3Si4O17", "space_group": "Cm", "property": "a calculation that gave no result", "of": {"calculation": "the dielectric response"}, "method": {"name": "the dielectric response, for the crystal as relaxed in r²SCAN+U (U = 1 eV on uranium)", "program": "dft"}, "notes": ["Perturbation theory here doesn't take r²SCAN+U with spin. So this calculation moves atoms for the vibrations and the Born charges, and takes the electronic permittivity from HSE06, or failing that from PBEsol. It also repeats the whole in PBEsol, for comparison.", "The remaining notes are on the crystal's structure and ground state.", "The ground state's moments on uranium are the spins alone, without the orbital moments that spin–orbit coupling brings. The real moments on uranium, and their order, may be quite different, or they may vanish.", "In our tests on UO₂, CeO₂ and CeF₃, the gap in r²SCAN+U was about 1 to 3 eV too narrow (against the measured gaps in Chen and Kaltsoyannis, J. Phys. Chem. C 126, 11426, 2022; Lukens et al., Chemical Science, 2023; and Itoh et al., Journal of Luminescence, 2009).", "With spin–orbit coupling a gap in r²SCAN+U is usually too narrow, so it needn't be nearer the real one than the gap without.", "r²SCAN+U can choose the wrong magnetic order, or give one to a crystal that really has none.", "With a U, an order of the f orbitals can distort a crystal far more than it really does."], "caution": "The crystal's structure or ground state is in some doubt; see the notes after the results.", "structure": {"cell": {"a": 11.616, "b": 7.567, "c": 11.966, "beta": 107.44}, "sites": [["Cs", "2a", 0, 0, 0], ["Cs", "2a", 0.0304, 0, 0.5941], ["Cs", "2a", 0.3283, 0, 0.4366], ["Cs", "2a", 0.3634, 0, 0.0348], ["U", "2a", 0.6297, 0, 0.8283], ["U", "2a", 0.6808, 0, 0.5176], ["U", "2a", 0.7306, 0, 0.204], ["Si", "4b", 0.019, 0.2068, 0.2846], ["Si", "4b", 0.3406, 0.2058, 0.7505], ["O", "2a", 0.0639, 0, 0.3053], ["O", "2a", 0.2934, 0, 0.7332], ["O", "2a", 0.587, 0, 0.6443], ["O", "2a", 0.6737, 0, 0.003], ["O", "2a", 0.7751, 0, 0.4028], ["O", "4b", 0.0564, 0.2982, 0.4136], ["O", "4b", 0.0893, 0.2963, 0.2003], ["O", "4b", 0.2721, 0.2998, 0.8352], ["O", "4b", 0.3034, 0.2957, 0.6217], ["O", "4b", 0.3742, 0.2915, 0.2213], ["O", "4b", 0.4858, 0.2043, 0.813]], "relaxed_in": "r²SCAN+U (U = 1 eV on uranium)", "starting_structure": "a measured one from the Crystallography Open Database"}, "ground_state": {"method": "r²SCAN+U", "program": "dft", "energy_above_hull_meV_per_atom": 0, "magnetic_order": "ferromagnetic", "kind_of_order_is_decided_in_this_method": false}, "notes_on_the_results": {"notes": ["With an atom moved, the magnetic atoms' orbitals changed their filling, so the response couldn't be followed.", "The remaining notes are on the crystal's structure and ground state.", "The crystal's relaxation began in space group C2/m with 28 atoms in the primitive cell, and didn't keep that symmetry.", "The magnetic order is undecided, since an order that lay near or below parallel spins in rougher runs has no final run on this structure."]}, "run_times": {"this_calculation": ["r²SCAN+U finite-difference Γ-point phonons with their ground state, with its SCF unconverged (28 atoms, 48 k-points, spin-polarised): 12 min on 16 vCPUs (AMD EPYC).", "r²SCAN+U single point with Berry-phase polarisation, 48 runs (28 atoms, 144 k-points, spin-polarised): 3.5 to 24 min each on 16 vCPUs, summing to 7.4 h.", "r²SCAN+U single point with Berry-phase polarisation, with its SCF unconverged, 21 runs (28 atoms, 144 k-points, spin-polarised): 11 to 35 min each on 16 vCPUs, summing to 7.4 h.", "Together these used 241 vCPU-hours."]}}